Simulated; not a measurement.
{"formula": "BaIn2Sn3", "space_group": "C2/m", "property": "Bader charges", "method": {"name": "r²SCAN, with Bader's analysis of the density", "program": "our DFT code", "known_error": "In our tests on over 100 crystals, our DFT code's and VASP's mean charges of an element differed by 0.01 e in the median, and by about 0.3 e at most, in perchlorates, where our DFT code's match a calculation with all the electrons."}, "notes": ["Sites are numbered by element in the order of the structure's list, and are given only where an element's atoms differ by 0.05 e or more.", "A Bader charge is not an oxidation state: in a salt it's usually smaller, and in an alloy it also counts how the atoms share the space.", "Our own script averages the atoms' charges, and gives any maximum of the density on a bond between two like atoms of a non-metal or metalloid to those atoms.", "Electrons between the atoms, as in an electride, count as an atom's unless the density has a maximum there.", "The values leave out spin–orbit coupling.", "The remaining notes are on the crystal's structure and ground state.", "r²SCAN puts grey tin, the reference for Sn, about 0.1 eV per atom too far below white tin, the metal (against the real difference in Mehl et al., arXiv:2010.07168). So a metal's formation energy can be about 0.1 eV too high for each Sn atom, as our fit to measured intermetallics also finds, with a wide scatter. That changes its energy above the hull only where elemental Sn is a competing phase."], "structure": {"cell": {"a": 18.059, "b": 5.336, "c": 7.844, "beta": 105.46}, "sites": [["Ba", "4i", 0.1188, 0, 0.1863], ["In", "4i", 0.2317, 0, 0.6465], ["In", "4i", 0.4692, 0, 0.1721], ["Sn", "4i", 0.0606, 0, 0.6668], ["Sn", "4i", 0.2936, 0, 0.0408], ["Sn", "4i", 0.3634, 0, 0.4595]], "relaxed_in": "r²SCAN", "starting_structure": "a calculated one from the Alexandria database"}, "values": {"mean_charges_e": {"Ba": 1.24, "In": -0.13, "Sn": -0.33}, "charges_of_unlike_sites_e": {"In1": -0.07, "In2": -0.19, "Sn1": -0.3, "Sn2": -0.4, "Sn3": -0.28}, "mean_basin_volumes_Å3": {"Ba": 29.3, "In": 29.2, "Sn": 31.5}}, "ground_state": {"method": "r²SCAN", "program": "our DFT code", "energy_above_hull_meV_per_atom": 89, "magnetic_order": "none"}, "run_times": {"this_property": ["Our DFT code, r²SCAN single point with Bader charges (12 atoms, 240 k-points): 20 s on 16 vCPUs (AMD EPYC)."]}}